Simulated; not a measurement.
{"formula": "Ca3N2", "space_group": "R-3c", "property": "electronic permittivity and Born charges", "method": {"name": "HSE06 perturbation theory, with the ions held, on the structure from r²SCAN", "program": "dft", "known_error": "In our tests of HSE06 on 19 crystals without moments, the electronic permittivity was typically 2% from the measured one, and at worst 35% too low."}, "notes": ["The indices and the reflectance, at normal incidence, hold well below the gap and above the vibrations, and the polarisability is by Clausius and Mossotti's relation. A single permittivity is a mean over directions, and the single index and the reflectance follow from the mean electronic permittivity. The principal indices are listed lowest first, and the birefringence is their spread.", "Tensors have x along a and y in the plane of a and b, and a Born tensor is that of the atom at its site's listed position, with a row for each direction of the field.", "The structure's stability wasn't tested in HSE06.", "The remaining notes are on the crystal's structure and ground state.", "A real form can lie above another if it is made at high pressure or temperature. DFT can also misrank two forms, as r²SCAN puts rutile above anatase, and hcp Co above bcc.", "The gap in r²SCAN is typically 20 to 30% too narrow, by our tests."], "caution": "Some of these results are doubtful; see the notes after them.", "structure": {"cell": {"a": 6.162, "c": 16.507}, "sites": [["Ca", "18e", 0.2991, 0, 0.25], ["N", "12c", 0, 0, 0.1461]], "relaxed_in": "r²SCAN", "starting_structure": "a calculated one from the Materials Project"}, "values": {"electronic_permittivity": 5.51, "refractive_index": 2.35, "principal_refractive_indices": [2.275, 2.275, 2.485], "birefringence": 0.21, "reflectance_below_the_gap": 0.162, "electronic_polarisability_Å3_per_formula_unit": 13.0, "electronic_permittivity_tensor": [[5.18, 0, 0], [0, 5.18, 0], [0, 0, 6.18]], "born_charges_e": [{"site": "Ca", "mean": 2.03, "tensor": [[2.08, 0, 0], [0, 1.88, -0.3], [0, -0.16, 2.13]]}, {"site": "N", "mean": -3.05, "tensor": [[-2.97, -0.21, 0], [0.21, -2.97, 0], [0, 0, -3.2]]}]}, "ground_state": {"method": "r²SCAN", "program": "dft", "energy_above_hull_meV_per_atom": 17, "magnetic_order": "none"}, "notes_on_the_results": {"notes": ["Where the gap without exact exchange is narrow or closed, as it is here, HSE06's electronic permittivity can be far off.", "The remaining notes are on the crystal's structure and ground state.", "The crystal lies 17 meV per atom above another structure of this formula, one from the Materials Project in space group Ia-3."]}, "run_times": {"this_property": ["HSE06 single point (10 atoms, 4×4×4 k-mesh): 11 s on 16 vCPUs (AMD EPYC).", "HSE06 DFPT permittivity and Born charges with their ground state (10 atoms, 4×4×4 k-mesh, further k-points of its own for the field's response): 60 s on 32 vCPUs (AMD EPYC).", "Together these used 35 vCPU-minutes."]}}